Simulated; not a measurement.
{"formula": "AgCO2", "space_group": "P2_1/c", "property": "Bader charges", "method": {"name": "r²SCAN, with Bader's analysis of the density", "program": "our DFT code", "known_error": "In our tests on over 100 crystals, our DFT code's and VASP's mean charges of an element differed by 0.01 e in the median, and by about 0.3 e at most, in perchlorates, where our DFT code's match a calculation with all the electrons."}, "notes": ["A Bader charge is not an oxidation state: in a salt it's usually smaller, and in an alloy it also counts how the atoms share the space.", "Our own script averages the atoms' charges, and gives any maximum of the density on a bond between two like atoms of a non-metal or metalloid to those atoms.", "The remaining notes are on the crystal's structure and ground state.", "r²SCAN puts Cu's and Ag's filled d levels too high, so such a compound's gap is typically 0.8 to 1.5 eV too narrow, and can close."], "values": {"mean_charges_e": {"Ag": 0.7, "C": 1.74, "O": -1.22}, "mean_basin_volumes_Å3": {"Ag": 18.5, "C": 4.4, "O": 12.9}}, "structure": {"cell": {"a": 3.348, "b": 6.308, "c": 9.456, "beta": 103.18}, "sites": [["Ag", "4e", 0.1341, 0.0047, 0.1529], ["C", "4e", 0.4024, 0.6114, 0.0027], ["O", "4e", 0.1561, 0.6724, 0.8891], ["O", "4e", 0.497, 0.2119, 0.3801]], "relaxed_in": "r²SCAN", "starting_structure": "a measured one from the Crystallography Open Database"}, "ground_state": {"method": "r²SCAN", "program": "our DFT code", "energy_above_hull_meV_per_atom": 186, "magnetic_order": "none"}, "run_times": {"this_property": ["Our DFT code, r²SCAN single point with Bader charges (16 atoms, 192 k-points): 8 s on 16 vCPUs (AMD EPYC)."]}}